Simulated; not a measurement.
{"formula": "RbCeTeSe", "space_group": "R3m", "property": "altermagnetism and spin splitting", "method": {"name": "r²SCAN+rVV10", "program": "dft", "known_error": "Its classing of a given order agreed with a second analysis for all 137 antiferromagnets in our tests, so it is as sure as the calculated order and structure."}, "notes": ["These values belong to the calculated collinear order, which may well not be the real one, and another order would have others.", "The values leave out spin–orbit coupling.", "The remaining notes are on the crystal's structure and ground state.", "r²SCAN leaves the 4f electron of trivalent Ce at the Fermi level, which can make an insulator a metal. A partly filled 4f shell has several states in r²SCAN, and a calculation can end in one that is up to 0.1 eV per atom above the lowest.", "r²SCAN+rVV10 can choose the wrong magnetic order, or give one to a crystal that really has none."], "caution": "The crystal's structure or ground state is in some doubt; see the notes after the results.", "structure": {"cell": {"a": 4.523, "c": 24.492}, "sites": [["Rb", "3a", 0, 0, 0], ["Ce", "3a", 0, 0, 0.49], ["Te", "3a", 0, 0, 0.2319], ["Se", "3a", 0, 0, 0.7616]], "relaxed_in": "r²SCAN+rVV10", "starting_structure": "a calculated one from the Open Quantum Materials Database"}, "values": {"is_altermagnet": false, "largest_spin_moment_within_a_sphere_μB": 1.03}, "ground_state": {"method": "r²SCAN+rVV10", "program": "dft", "energy_above_hull_meV_per_atom": 11, "magnetic_order": "antiferromagnetic", "kind_of_order_is_decided_in_this_method": false}, "notes_on_the_results": {"notes": ["In the calculated order, spins are opposed in 2/3 of the Ce–Ce pairs at 4.52 Å. The real crystal's pattern can be another.", "It isn't an altermagnet, since a translation takes one spin's atoms to the other's, which makes the two spins' bands the same at every k-point. None of the orders that were searched is one.", "The remaining notes are on the crystal's structure and ground state.", "The magnetic order is undecided, since the lowest states are too close to rank with confidence.", "Beside the open 4f shell of trivalent Ce, the gap in r²SCAN+rVV10 usually opens at the 4f levels, and one of this size was typically a third of HSE06's in our tests."]}}